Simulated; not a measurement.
{"formula": "Ba2BiInSe5", "space_group": "Cmc2_1", "property": "point defect", "of": {"defect": "Mg on In's site"}, "method": {"name": "HSE06 supercell at one k-point, with the atoms held where r²SCAN+rVV10 left them after a search in PBEsol, and corrected for its size", "program": "VASP 6.6.1, with our DFT code for the band gap and the permittivities, and pydefect 0.10.1 for the correction", "known_error": "Only two deep acceptors' levels were checked, which were 0.06 and 0.13 eV deeper than measured."}, "notes": ["Charges from +1 to −1 were calculated, in a supercell of 54 atoms whose images lie 11.5 Å apart. There, at one mean-value k-point, away from Γ, VASP relaxed ten defect structures with PBEsol, and then, with r²SCAN+rVV10, the best at each charge that the defect held. A relaxation stops, often at its first step in the second functional, once it is predicted to gain under 4 meV more in the first or 8 meV in the second, and that gain is counted. One that runs out of steps may have up to 50 meV left. The size correction (after Kumagai and Oba) uses a static permittivity of 16 to 37 by axis.", "This Mg has no valence electron left to give once the defect's charge is −1, so at +1 the further holes are on the host's atoms. Only the nearest neighbours are listed, so longer bonds may be left out."], "caution": "The crystal's structure or ground state is in some doubt; see the notes after the results.", "structure": {"cell": {"a": 4.325, "b": 19.093, "c": 13.23}, "sites": [["Ba", "4a", 0, 0.1134, 0], ["Ba", "4a", 0, 0.129, 0.3735], ["Bi", "4a", 0, 0.2163, 0.6632], ["In", "4a", 0, 0.442, 0.2438], ["Se", "4a", 0, 0.045, 0.6322], ["Se", "4a", 0, 0.2847, 0.0177], ["Se", "4a", 0, 0.3125, 0.32], ["Se", "4a", 0, 0.3585, 0.6843], ["Se", "4a", 0, 0.4957, 0.914]], "relaxed_in": "r²SCAN+rVV10", "starting_structure": "a measured one from the Crystallography Open Database"}, "values": {"host_band_gap_eV": 1.78, "stable_charges": [1, -1], "transition_levels": [{"charges": "+1/-1", "above_valence_band_eV": 0.38, "below_conduction_band_eV": 1.4}]}, "ground_state": {"method": "r²SCAN+rVV10", "program": "our DFT code", "energy_above_hull_meV_per_atom": 0, "magnetic_order": "none"}, "notes_on_the_results": {"notes": ["VASP then ran HSE06 on three of the defect's structures and on the perfect cell, with the atoms held. Those are the states that were stable in r²SCAN or might become so, and the hybrid hasn't tested any other charge. The valence-band top is the perfect cell's highest level, moved by r²SCAN's step from its k-point to the true top, and the gap of 1.8 eV is HSE06's by our DFT code. These values leave out spin–orbit coupling, which narrows the ground state's gap by 0.10 eV.", "As the Fermi level rises through the gap, the defect's charge goes from +1 to −1. (+1/−1) lies 0.38 eV above the valence-band top and 1.40 eV below the conduction-band bottom. It takes more than one electron at once (negative U), and there the charge 0 lies 0.36 eV higher by a hydrogen-like estimate.", "Counting from the valence-band top, the study from r²SCAN+rVV10's energies, in the same gap, has (+1/−1) at 0.24 eV.", "At a charge of −1, it has 4 Se at 2.50 to 2.66 Å, where In had 4 Se at 2.55 to 2.67 Å. At a charge of +1, it has 5 Se at 2.55 to 2.90 Å, where In had 4 Se at 2.55 to 2.67 Å, and lies 0.9 Å off the site, and one Se atom has moved 1.0 Å towards the defect's site, and two Se have formed a bond of 2.42 Å.", "The remaining notes are on the crystal's structure and ground state.", "Spin–orbit coupling narrows the gap in r²SCAN+rVV10 little, if at all. In our tests on such compounds of Pb, Bi or Po, that gap was typically 20 to 30% narrower than HSE06's, which may itself be too wide."]}, "run_times": {"this_property": ["Our DFT code, r²SCAN single point, 2 runs (18 atoms): 53 s (20 k-points) and 2.5 min (80 k-points) on 4 vCPUs (Intel Xeon).", "Our DFT code, r²SCAN single point with band energies (18 atoms, 20 k-points, bands at 48 k-points): 37 s on 16 vCPUs (AMD EPYC).", "Our DFT code, r²SCAN single point with band energies, 3 runs (18 atoms): from 70 s (20 k-points, bands at 6 k-points) to 82 s (60 k-points, bands at 4 k-points) on 4 vCPUs (Intel Xeon), summing to 3.9 min.", "Our DFT code, HSE06 single point with band energies (18 atoms, 24 k-points, bands at 1 k-point): 3.5 min on 32 vCPUs (AMD EPYC).", "Our DFT code, r²SCAN DFPT Γ-point phonons, permittivity and Born charges with their ground state (18 atoms, 40 k-points, further k-points of its own for the field's response): 18 min on 4 vCPUs (Intel Xeon 6975P-C).", "pydefect, finite-size charge corrections, 18 runs: 2 to 4 s each on 4 vCPUs, summing to 49 s.", "Its runs, timed or not, include those on the perfect crystal, and the semilocal search for the defect's structures."]}}